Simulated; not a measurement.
{"formula": "Mg6PdSn2", "space_group": "P-62m", "property": "Bader charges", "method": {"name": "r²SCAN, with Bader's analysis of the density", "program": "our DFT code", "known_error": "In our tests on over 100 crystals, our DFT code's and VASP's mean charges of an element differed by 0.01 e in the median, and by about 0.3 e at most, in perchlorates, where our DFT code's match a calculation with all the electrons."}, "notes": ["A Bader charge is not an oxidation state: in a salt it's usually smaller, and in an alloy it also counts how the atoms share the space.", "Our own script averages the atoms' charges, and gives any maximum of the density on a bond between two like atoms of a non-metal or metalloid to those atoms.", "Electrons between the atoms, as in an electride, count as an atom's unless the density has a maximum there.", "The values leave out spin–orbit coupling."], "structure": {"cell": {"a": 7.951, "c": 3.505}, "sites": [["Mg", "3f", 0.3644, 0, 0], ["Mg", "3g", 0.7468, 0, 0.5], ["Pd", "1a", 0, 0, 0], ["Sn", "2d", "1/3", "2/3", 0.5]], "relaxed_in": "r²SCAN", "starting_structure": "a calculated one from the Open Quantum Materials Database"}, "values": {"mean_charges_e": {"Mg": 1.47, "Pd": -3.92, "Sn": -2.45}, "mean_basin_volumes_Å3": {"Mg": 7.7, "Pd": 48.5, "Sn": 48.6}}, "ground_state": {"method": "r²SCAN", "program": "our DFT code", "energy_above_hull_meV_per_atom": 43, "magnetic_order": "none"}, "run_times": {"this_property": ["Our DFT code, r²SCAN single point with Bader charges (9 atoms, 504 k-points): 29 s on 4 vCPUs (AMD EPYC)."]}}